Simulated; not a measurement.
{"formula": "(H3O)UO2(HSeO3)(SeO4)", "space_group": "P2_1/c", "property": "refractive index and optical absorption", "method": {"name": "r²SCAN+rVV10 by independent particles, moved to HSE06's gap, without excitons, local fields, phonons or spin–orbit coupling", "program": "dft", "known_error": "In our tests on 54 crystals with direct gaps over 1.2 eV, it missed the refractive index measured below the gap by 3% on average, while Abbe numbers were about a quarter too high, and absorption near the edge was often only half the measured."}, "notes": ["Local fields would lower the index and the absorption most for light polarised perpendicular to its layers. In our tests on four layered semiconductors, that index less the one within the layers was 0.2 to 0.6 too high, so a large birefringence may be half the real one, and a small one many times too small or of the wrong sign. With an empty 5f shell, the real absorption can begin far under HSE06's gap. UO₃'s begins about 1 eV under it (Wei et al., Chem. Sci. 16, 6744, 2025), and uranyl salts absorb from 2.5 eV (Skrodzki et al., Sci. Rep. 8, 11629, 2018), though our HSE06 gives UO₂F₂ a gap of 5.0 eV. If p, d or f levels of uranium form a band edge, spin–orbit coupling mixes them, which can brighten a weak or forbidden transition, though not one that parity forbids, and can shrink the spread between polarisations. r²SCAN+rVV10 misplaces the f levels of uranium, so the transitions from or to them are unreliable.", "The onsets share the error of HSE06's gap.", "Coordinates of k are in the reciprocal axes of the conventional cell.", "The remaining notes are on the crystal's structure and ground state.", "Where empty 5f levels set the gap, that in r²SCAN+rVV10 can be far narrower than a hybrid functional's, and we haven't tested it against measurement.", "With spin–orbit coupling a gap in r²SCAN+rVV10 is usually too narrow, so it needn't be nearer the real one than the gap without."], "caution": "Some of these results are doubtful; see the notes after them.", "structure": {"cell": {"a": 7.92, "b": 10.517, "c": 11.818, "beta": 121.04}, "sites": [["U", "4e", 0.1811, 0.201, 0.3008], ["H", "4e", 0.2682, 0.6075, 0.6582], ["H", "4e", 0.3332, -0.0158, 0.0781], ["H", "4e", 0.3335, 0.6682, 0.5614], ["H", "4e", 0.5144, 0.6752, 0.3727], ["Se", "4e", 0.2657, 0.5383, 0.2323], ["Se", "4e", 0.2907, 0.6299, 0.9167], ["O", "4e", 0.0745, 0.6852, 0.8801], ["O", "4e", 0.0972, 0.5704, 0.2731], ["O", "4e", 0.229, 0.1156, 0.1912], ["O", "4e", 0.1364, 0.2203, 0.9153], ["O", "4e", 0.2945, 0.0224, 0.45], ["O", "4e", 0.2582, 0.5954, 0.5703], ["O", "4e", 0.3152, 0.1157, 0.7644], ["O", "4e", 0.3449, 0.6612, 0.8036], ["O", "4e", 0.4856, 0.5874, 0.3841], ["O", "4e", 0.4486, 0.7068, 0.0543]], "relaxed_in": "r²SCAN+rVV10", "starting_structure": "a calculated one from the Materials Project"}, "values": {"refractive_index_at_long_wavelengths": 1.75, "electronic_permittivity": 3.06, "refractive_index_at_589_nm": 1.78, "refractive_index_at_589_nm_by_polarisation": {"at 48° from c": 1.73, "at 17° from a": 1.8, "along b": 1.81}, "birefringence_at_long_wavelengths": 0.076, "birefringence_at_589_nm": 0.083, "abbe_number": 38, "onset_of_direct_absorption_at_1_per_μm_eV": 4.52, "onset_above_band_gap_eV": 0.05, "onset_of_direct_absorption_at_10_per_μm_eV": 4.77, "direct_absorption_at_589_nm_per_μm": 0, "efficiency_of_an_ideal_solar_cell_0.5_μm_thick_by_direct_absorption_percent": 0.0}, "ground_state": {"method": "r²SCAN+rVV10", "program": "dft", "energy_above_hull_meV_per_atom": 7, "magnetic_order": "none"}, "notes_on_the_results": {"notes": ["Every transition is moved up by 1.69 eV, which makes the least direct gap 4.47 eV, as in HSE06. That is also its band gap.", "The transition across r²SCAN+rVV10's least direct gap, at the zone-boundary point k = (0.5, 0, 0), is forbidden or nearly so: its Kane energy 2|p|²/m is under 0.01 eV. No transition at that point up to 3.0 eV higher has a mean Kane energy of 1 eV.", "Some polarisation reaches 1 per μm at 4.50 eV, and at 4.59 eV all of them do, a spread of 0.09 eV. The first polarisation lies along b and the last at 20° from c, 90° apart.", "Up to 11 eV, the mean ε₂, smoothed by 0.1 eV, has peaks of 1.2 at 5.4 eV, 3.0 at 9.3 eV and 2.6 at 10.6 eV.", "Spin–orbit coupling, which is left out, narrows the least direct gap by 0.27 eV, and may move the onsets by as much.", "A uranyl group also absorbs light from about 2.5 eV (Skrodzki et al., 2018, Sci. Rep. 8, 11629), by an excitation within the group, which a band gap leaves out.", "The remaining notes are on the crystal's structure and ground state.", "The crystal's relaxation moved far from the starting structure.", "The ground state's band edges weren't searched for again with spin–orbit coupling, so its gap with that may be too wide."]}, "run_times": {"this_property": ["HSE06 single point with band energies (68 atoms, 12 k-points, bands at 7 k-points): 9.6 min on 32 vCPUs (Intel Xeon).", "r²SCAN+rVV10 single point with independent-particle optics (68 atoms, 24 k-points, 455 bands, k·p interpolation between the k-points): 2.2 min on 16 vCPUs (Intel Xeon).", "r²SCAN+rVV10 single point with independent-particle optics (68 atoms, 24 k-points, 1 k-point for the optics, 150 empty bands): 70 s on 16 vCPUs (Intel Xeon).", "Together these used 6.0 vCPU-hours."]}}